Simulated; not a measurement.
{"formula": "Th5Pa3N8", "space_group": "R-3m", "property": "relaxed structure and formation energy", "method": {"name": "r²SCAN", "program": "dft", "known_error": "On compounds of Pa to Cm in our tests, with or without rVV10, it missed over 50 measured formation enthalpies by 0.07 to 0.08 eV per atom and 147 volumes by 2.2% on average. Its competing phases and elements may have used any of our builds. Put on one zero, their energies agreed within 0.13 meV per atom in nine of ten, but about one magnetic run in fifty ended in another state."}, "notes": ["A learned potential took the relaxation's first steps, and DFT finished it. No distortion of lower symmetry was looked for, except any that an order of spins or orbitals brings, so the crystal may be unstable against one.", "The values with spin–orbit coupling rest on a further run, with no atom moved. All the others leave it out. With Pa to Cm we haven't tested the coupling's effect on the formation energy against measurement, and it can differ much between functionals and between programs.", "The hull is built from a list of measured and predicted phases of these elements, in the same method. Most of those were relaxed by a learned potential and then loosely by DFT, which in a few left the potential's cell as it was.", "In our tests the cohesive energies of Th to Cm missed by up to 1 eV per atom.", "The states at the Fermi level are averaged over about 0.1 eV.", "A label such as Th1 counts that element's sites, in the structure's order.", "The formation energy is relative to fcc Th, tetragonal Pa and N₂ molecules.", "Our list of phases has no other structure of this formula, so none was compared.", "Few compounds of Pa have been made, so a missing competing phase is likelier than usual.", "Thorium and protactinium have no stable isotopes, so this crystal is radioactive.", "DFT can miss strong correlation in the 5f bands of protactinium, so the real states at the Fermi level may be quite different."], "caution": "Some of these results are doubtful; see the notes after them.", "values": {"formation_energy_eV_per_atom": -1.75, "energy_above_hull_meV_per_atom": 3, "cohesive_energy_eV_per_atom": 7.2, "band_gap_eV": 0.0, "states_at_fermi_level_per_eV_per_atom": 0.48, "unenhanced_sommerfeld_coefficient_mJ_per_K2_per_mol_of_atoms": 1.13, "density_g_per_cm3": 12.44, "volume_Å3_per_atom": 16.4, "magnetic_order": "none", "list_of_orders": [{"order": "parallel spins", "energy_meV_per_magnetic_atom": -2.4}, {"order": "no moments", "energy_meV_per_magnetic_atom": 0}], "formation_energy_with_spin_orbit_eV_per_atom": -1.756, "band_gap_with_spin_orbit_eV": 0.0, "states_at_fermi_level_with_spin_orbit_per_eV_per_atom": 0.48, "dimensions_of_bonding": 3, "is_polar": false, "nearest_neighbours_Å": {"Pa–N": 2.43, "Th–N": 2.54}, "neighbours": {"Th1": "6 N at 2.54 Å, 6 Th at 3.59 Å and 6 Pa at 3.60 Å [ThN₆ octahedron, angles 85 to 95°]", "Th2": "6 N at 2.55 Å, 6 Pa at 3.59 Å and 6 Th at 3.60 Å [ThN₆ octahedron, angles 85 to 95°]", "Th3": "6 N (2 at 2.64 and 4 at 2.65 Å), 4 Pa at 3.59 Å and 8 Th (2 at 3.59 and 6 at 3.60 Å) [ThN₆ octahedron, angles 86 to 94°]", "Pa": "6 N (4 at 2.43 and 2 at 2.45 Å), 8 Th (6 at 3.59 and 2 at 3.60 Å) and 4 Pa at 3.60 Å [PaN₆ octahedron, angles 85 to 95°]", "N1": "3 Pa at 2.45 Å and 3 Th at 2.64 Å", "N2": "2 Pa at 2.43 Å and 4 Th (1 at 2.54, 1 at 2.55 and 2 at 2.65 Å)"}, "lowest_mixture_of_other_formulas": [{"formula": "ThPaN2", "space_group": "R-3m", "share_of_atoms": 0.75, "formation_energy_eV_per_atom": -1.762, "structure_is_from": "Alexandria"}, {"formula": "ThN", "space_group": "Fm-3m", "share_of_atoms": 0.25, "formation_energy_eV_per_atom": -1.728, "structure_is_from": "the Materials Project"}], "energy_above_that_mixture_meV_per_atom": 3}, "structure": {"cell": {"a": 7.191, "c": 17.574}, "sites": [["Th", "3a", 0, 0, 0], ["Th", "3b", 0, 0, 0.5], ["Th", "9d", 0.5, 0, 0.5], ["Pa", "9e", 0.5, 0, 0], ["N", "6c", 0, 0, 0.2595], ["N", "18h", 0.1597, 0.8403, 0.5905]], "relaxed_in": "r²SCAN", "before_relaxation": {"source": "a calculated one from the Alexandria database", "space_group": "R-3m", "cell": {"a": 7.198, "c": 17.599}, "sites": [["Th", "3a", 0, 0, 0], ["Th", "3b", 0, 0, 0.5], ["Th", "9d", 0.5, 0, 0.5], ["Pa", "9e", 0.5, 0, 0], ["N", "6c", 0, 0, 0.2585], ["N", "18h", 0.1604, 0.8396, 0.5898]]}}, "notes_on_the_results": {"notes": ["Through their 6 N, Th1 and Th2 each share edges with 6 Th and 6 Pa, and corners with 6 Th (Th–N–Th 173°). Through its 6 N, Th3 shares edges with 8 Th and 4 Pa, and corners with 6 Pa. Through its 6 N, Pa shares edges with 8 Th and 4 Pa, and corners with 6 Th.", "The relaxed crystal is itself among the listed phases, one from Alexandria.", "This is the lowest state found from eight collinear starts. The list's distances and energies, per Pa, are from rougher runs with fewer k-points, on the structure relaxed from parallel spins. With the two compared states relaxed and with the full k-points, the lowest of them loses its moments."]}, "run_times": {"relaxation_and_ground_state": ["The learned potential PET-MAD, first guess at the structure, which DFT may not use (16 atoms): 19 s on 4 vCPUs (AMD EPYC).", "r²SCAN single point, 6 runs (16 atoms): from 10 s (5×5×5 k-mesh, light settings) to 30 s (5×5×5 k-mesh, spin-polarised, light settings) on 4 vCPUs (Intel Xeon), summing to 1.8 min.", "r²SCAN single point, 8 runs: from 7 s (16 atoms, 5×5×5 k-mesh, spin-polarised, light settings) to 87 s (32 atoms, 64 k-points, spin-polarised, light settings) on 16 vCPUs, summing to 3.5 min.", "r²SCAN relaxation, 2 runs (16 atoms, 196 k-points, spin-polarised, 5 steps): 30 to 33 s each on 16 vCPUs (Intel Xeon).", "r²SCAN single point with band energies (16 atoms, 6×6×6 k-mesh, bands at 101 k-points): 26 s on 16 vCPUs (Intel Xeon).", "r²SCAN single point with density of states (16 atoms, 4×4×4 k-mesh, 8×8×8 k-mesh for the density of states): 18 s on 16 vCPUs (Intel Xeon).", "r²SCAN+SOC single point with density of states (16 atoms, 4×4×4 k-mesh, 8×8×8 k-mesh for the density of states): 49 s on 16 vCPUs (Intel Xeon).", "Together these used 1.8 vCPU-hours."]}}